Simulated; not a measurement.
{"formula": "Cs2Zr(IO3)6", "space_group": "R-3", "property": "core-level shift in X-ray photoemission", "of": {"line": "O 1s", "reference": "IrO₂, in space group 136"}, "method": {"name": "r²SCAN without spin–orbit coupling, with a core electron taken out of one atom in a supercell of 54 atoms, and the valence electrons relaxed (ΔSCF). Our own script subtracts the reference crystal's result", "program": "VASP 6.6.1, with our DFT code and pydefect 0.10.1 for a charged supercell's images", "known_error": "In our tests on 16 lines of oxides with a gap, 11 shifts were 0.4 to 1.5 eV above the measured ones, by 1.1 on average, and the others, which were Ti's and those of the narrow-gap Bi₂O₂Se, were up to 0.8 below them."}, "notes": ["The hole leaves the supercell charged. The screening part includes a correction of +0.57 eV for its periodic images, with the electrons' permittivity of 3.6 to 3.7 that our DFT code gives in r²SCAN.", "Counted from the valence band's top, as the known error's measurements of such crystals are too, a shift tells as much of that top as of the atom's charge. Counted from the Fermi level, as most spectra are, the line would lie higher by up to that top's real distance from the conduction band. The top is r²SCAN's, whose error differs between kinds of state, so a small shift between two crystals with unlike tops may be the functional's.", "The sites of O are numbered as the structure lists them, and a value without a site is the mean over its atoms.", "A positive shift is a higher binding energy than the reference's. The initial-state part is from the level's depth in the ground state, and the screening part is positive where the hole is screened less well than in the reference. Satellites, vibrations and surfaces are left out.", "The level's depth is from the crystal's own cell, and the screening part from two runs of the supercell with the same settings, with the hole and without. There the hole's atom is a species of its own, and the others may have softer PAW files.", "The reference was calculated at its measured structure.", "The remaining notes are on the crystal's structure and ground state.", "The gap in r²SCAN is typically 20 to 30% too narrow, by our tests."], "structure": {"cell": {"a": 11.858, "c": 11.83}, "sites": [["Cs", "6c", 0, 0, 0.3377], ["Zr", "3a", 0, 0, 0], ["I", "18f", 0.0187, 0.398, 0.7788], ["O", "18f", 0.0371, 0.1537, 0.1076], ["O", "18f", 0.0362, 0.5793, 0.3574], ["O", "18f", 0.0601, 0.5416, 0.1297]], "relaxed_in": "r²SCAN", "starting_structure": "a measured one from the Crystallography Open Database"}, "values": {"binding_energy_from_the_valence_band_top_eV": 528.47, "binding_energy_shift_eV": -1.53, "initial_state_part_eV": -3.07, "screening_part_eV": 1.54, "binding_energy_from_the_valence_band_top_by_site_eV": {"O1": 528.7, "O2": 528.31, "O3": 528.39}, "binding_energy_shift_by_site_eV": {"O1": -1.3, "O2": -1.69, "O3": -1.61}, "initial_state_part_by_site_eV": {"O1": -2.91, "O2": -3.17, "O3": -3.14}, "screening_part_by_site_eV": {"O1": 1.61, "O2": 1.47, "O3": 1.53}, "counted_from": "the valence band's top", "reference_counted_from": "the Fermi level"}, "ground_state": {"method": "r²SCAN", "program": "our DFT code", "energy_above_hull_meV_per_atom": 0, "magnetic_order": "none"}, "run_times": {"this_property": ["Our DFT code, r²SCAN DFPT permittivity and Born charges with their ground state (27 atoms, 3×3×3 k-mesh, further k-points of its own for the field's response): 18 s on 16 vCPUs (AMD EPYC).", "pydefect, image-charge correction: 2 s on 4 vCPUs (AMD EPYC).", "Its runs, timed or not, include those on its reference."]}}